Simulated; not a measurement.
{"formula": "Fe3Al", "space_group": "P6_3/mmc", "property": "Bader charges", "method": {"name": "r²SCAN, with Bader's analysis of the density", "program": "our DFT code", "known_error": "In our tests on over 100 crystals, our DFT code's and VASP's mean charges of an element differed by 0.01 e in the median, and by about 0.3 e at most, in perchlorates, where our DFT code's match a calculation with all the electrons."}, "notes": ["A Bader charge is not an oxidation state: in a salt it's usually smaller, and in an alloy it also counts how the atoms share the space.", "Our own script averages the atoms' charges, and gives any maximum of the density on a bond between two like atoms of a non-metal or metalloid to those atoms.", "Electrons between the atoms, as in an electride, count as an atom's unless the density has a maximum there.", "The remaining notes are on the crystal's structure and ground state.", "r²SCAN puts the magnetic metals Cr, Fe and Co too low in energy beside many of their compounds, so one that has been made can seem unstable, most of all where that element is among its competing phases.", "r²SCAN can give a metal moments that are too large, or that the real one lacks, and can choose the wrong order."], "caution": "The crystal's structure or ground state is in some doubt; see the notes after the results.", "structure": {"cell": {"a": 5.172, "c": 4.23}, "sites": [["Fe", "6h", 0.841, 0.682, 0.25], ["Al", "2c", "1/3", "2/3", 0.25]], "relaxed_in": "r²SCAN", "starting_structure": "a calculated one from the Open Quantum Materials Database"}, "values": {"mean_charges_e": {"Fe": -0.44, "Al": 1.32}, "mean_basin_volumes_Å3": {"Fe": 13.6, "Al": 8.2}}, "ground_state": {"method": "r²SCAN", "program": "our DFT code", "energy_above_hull_meV_per_atom": 50, "magnetic_order": "ferromagnetic"}, "notes_on_the_results": {"notes": ["The remaining notes are on the crystal's structure and ground state.", "The crystal lies 50 meV per atom above another structure of this formula, one from our own calculations in space group R-3m."]}, "run_times": {"this_property": ["Our DFT code, r²SCAN single point with Bader charges (8 atoms, 1,200 k-points, spin-polarised): 57 s on 4 vCPUs (AMD EPYC)."]}}